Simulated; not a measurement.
{"series": "The Al adatom on Al3Ti (D022)", "what_changes": "the face", "about": "These values are gathered from the members' own records, and the series may have further members that aren't given here. A pair of members is compared in the methods that have both. The methods disagree on it if two put it in opposite orders, each by more than any stated margin, and it's otherwise too close to tell if one is within that margin. Signs are counted likewise. A percentage is null where the mean size is within the margin. Agreement between methods doesn't show that they're right.", "quantities": [{"quantity": "its migration barrier in the easiest direction, in eV", "methods_and_checks": ["Plane-wave DFT, on the structures of each member's meta-GGA, which began from a learned potential's search. PBEsol and RPBE are single points. A migration barrier is the highest saddle of the lowest route found on which the defect advances without end, over the lowest form that has the same atoms, which needn't lie on that route. The faces are bare and relaxed, and are ideal cuts unless a note says otherwise. A plane's energy here is the mean of an ideal cut's two sides, so a single face of another plane can be lower. This method missed its lab check. The main method differed from 11 measured barriers of a metal's own adatom, on faces of Al, Cu, Ir, Rh and W, by 22% on average (9 too high), and gave no value for 1 more. Our limit for passing is 20%. Vacancies, formation energies and compounds' faces are unchecked."], "members": [{"member": "(001)", "note": "Its cell has 80 sites.", "r²SCAN": 0.76, "PBEsol": 0.7, "RPBE": 0.63}, {"member": "(101)"}, {"member": "(103)"}, {"member": "(110)"}, {"member": "(112)"}]}, {"quantity": "its activation energy in the easiest direction, with its effective formation from the bulk at the exact composition, in eV", "methods_and_checks": ["Plane-wave DFT, on the structures of each member's meta-GGA, which began from a learned potential's search. PBEsol and RPBE are single points. A migration barrier is the highest saddle of the lowest route found on which the defect advances without end, over the lowest form that has the same atoms, which needn't lie on that route. The faces are bare and relaxed, and are ideal cuts unless a note says otherwise. A plane's energy here is the mean of an ideal cut's two sides, so a single face of another plane can be lower. This method missed its lab check. The main method differed from 11 measured barriers of a metal's own adatom, on faces of Al, Cu, Ir, Rh and W, by 22% on average (9 too high), and gave no value for 1 more. Our limit for passing is 20%. Vacancies, formation energies and compounds' faces are unchecked."], "members": [{"member": "(001)", "note": "Its cell has 80 sites.", "r²SCAN": 1.23, "PBEsol": 1.29, "RPBE": 1.02}, {"member": "(101)"}, {"member": "(110)"}, {"member": "(112)"}]}]}